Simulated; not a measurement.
{"formula": "Ba2NiWO6", "space_group": "Fm-3m", "property": "magnetic ordering temperature, exchange couplings and magnons", "method": {"name": "r²SCAN+U (U = 2.4 eV on Ni and 3 eV on W) fit to collinear orders' energies, with a classical Monte Carlo", "program": "The DFT code and UppASD 6.0.2", "known_error": "On oxides and fluorides with a U it was mostly too low, and came within a quarter of the measured ordering temperature for 7 of 9 in our first test but only 1 of 11 in a second, where it gave 0.1 to 2 times the measured one, and it was far too high for a ferromagnetic iodide."}, "notes": ["The couplings are from the energies of collinear orders, with the relaxed crystal held. 10 runs were made, in cells of up to 40 atoms. The k-meshes have 16 to 36 points.", "The Curie–Weiss temperature is much rougher than an ordering temperature, and can have the wrong sign where couplings compete.", "A coupling's neighbours are the number of such pairs that an atom of its first site has, on average.", "With the same couplings, quantum spins S would have mean-field and Curie–Weiss temperatures (S + 1)/S times as large as these classical ones.", "With a U the couplings and magnons may still be too strong. Classical spins order too low, which can hide that in the temperature.", "The values leave out spin–orbit coupling.", "The remaining notes are on the crystal's structure and ground state.", "In our tests on oxides of divalent Mn or Ni, the gap in r²SCAN with a U was mostly too narrow, by up to 1.8 eV.", "r²SCAN+U can choose the wrong magnetic order, or give one to a crystal that really has none."], "caution": "Some of these results are doubtful; see the notes after them.", "structure": {"cell": {"a": 8.087}, "sites": [["Ba", "8c", 0.25, 0.25, 0.25], ["Ni", "4a", 0, 0, 0], ["W", "4b", 0.5, 0.5, 0.5], ["O", "24e", 0.2615, 0, 0]], "relaxed_in": "r²SCAN+U (U = 2.4 eV on Ni and 3 eV on W)", "starting_structure": "a measured one from the Crystallography Open Database"}, "values": {"neel_temperature_K": 32, "mean_field_temperature_K": 44, "curie_weiss_temperature_K": -46, "model_keeps_the_order": true, "magnon_bandwidth_meV": 12, "mean_spins_with_what_they_induce_μB": {"Ni": 2.0}, "chief_couplings": [{"pair": "Ni–Ni", "distance_Å": 5.72, "neighbours": 12, "spins": "half opposed", "J_meV": -0.06}, {"pair": "Ni–Ni", "distance_Å": 8.09, "neighbours": 6, "spins": "opposed", "J_meV": -1.88}]}, "measured": ["The measured magnetic order is antiferromagnetic, with ordering of the second kind, at 4.2 K, by neutron diffraction, on a polycrystal (Cox et al., Journal of Applied Physics, 1967).", "A real order can be non-collinear, or repeat over a longer distance than any of the few arrangements that are calculated."], "ground_state": {"method": "r²SCAN+U", "program": "dft", "energy_above_hull_meV_per_atom": 0, "magnetic_order": "antiferromagnetic"}, "notes_on_the_results": {"notes": ["They are fitted to E = −Σ J e·e over pairs of unit vectors, so a positive J favours parallel spins. There are 2 couplings, out to 8.1 Å, which take in those of longer bonds. The fit misses the energies by 0.04 meV per spin, where those energies span 12 meV per spin.", "All of one atom's couplings add up to: Ni +11.3 meV. In such a sum each counts as positive where it favours this order. In the model, parallel spins lie 12 meV per spin above this order, with the structure held.", "In the model this order is stable against every small turn, so no spiral, canting or other order lies lower.", "The order's stiffness depends on distant couplings, which stand in for all longer ones, so the Monte Carlo's figure is rough.", "The magnons are from linear spin-wave theory without anisotropy, and long waves travel at 8.2 km/s. But the long waves depend too much on distant couplings for that to be given as a value."]}, "run_times": {"this_property": ["r²SCAN+U single point, 8 runs (spin-polarised): from 22 s (20 atoms, 36 k-points) to 2.1 min (40 atoms, 16 k-points) on 4 vCPUs, summing to 6.5 min.", "r²SCAN+U single point, 2 runs (40 atoms, 16 k-points, spin-polarised): 22 to 37 s each on 16 vCPUs.", "UppASD, classical Heisenberg Monte Carlo temperature scan with the model's ground state and spin waves (2 spins and 18 couplings per cell, supercells of some thousands of spins): 22 s on 16 vCPUs (AMD EPYC).", "Together these used 48 vCPU-minutes."]}}